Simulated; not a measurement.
{"formula": "BaAg2SnS4", "space_group": "I222", "property": "vacancy", "of": {"defect": "Ba vacancy", "charge": 0}, "method": {"name": "r²SCAN supercell, relaxed in a fixed cell", "program": "dft", "known_error": "In 25 pure metals the vacancy's energy was 0.3 eV from the measured one on average and up to 1.1 eV off, and five vacancies other than O's in compounds with a gap were 0.2 to 1.1 eV too low; no alloy or metallic compound was checked, and of magnetic compounds only two oxides, whose O vacancies were 0.3 and 0.9 eV too high."}, "notes": ["It is in a supercell of 64 atoms that repeats every 12.9 Å.", "In the compound the chemical potential of Ba is at most its element's, and wherever it is lower, the vacancy costs less by as much.", "This functional tends to spread holes that may really be localised, with a distortion and a deep level, and no starting structure was made to localise a single one.", "Only the neutral defect was calculated, though in a crystal with a gap a charged one may cost less.", "The values leave out spin–orbit coupling.", "The remaining notes are on the crystal's structure and ground state.", "r²SCAN puts Cu's and Ag's filled d levels too high, so such a compound's gap is typically 0.6 to 1.1 eV too narrow, and can close."], "caution": "Some of these results are doubtful; see the notes after them.", "values": {"formation_energy_with_its_atom_put_in_its_element_eV": 5.46, "the_same_with_no_atom_moved_eV": 5.89, "element_as": "bcc Ba (space group Im-3m)", "change_of_net_moment_muB": 0.0}, "structure": {"cell": {"a": 6.862, "b": 7.232, "c": 8.188}, "sites": [["Ag", "4i", 0, 0, 0.3134], ["Ba", "2b", 0.5, 0, 0], ["Sn", "2d", 0, 0.5, 0], ["S", "8k", 0.2031, 0.3088, 0.1701]], "relaxed_in": "r²SCAN", "starting_structure": "a measured one from the Crystallography Open Database"}, "ground_state": {"method": "r²SCAN", "program": "dft", "energy_above_hull_meV_per_atom": 0, "magnetic_order": "none"}, "notes_on_the_results": {"notes": ["Relaxing moves the nearest atoms: 8 S by 0.03 to 0.15 Å outwards; 4 Ag by 0.30 Å inwards.", "The crystal's gap in r²SCAN is 0.82 eV, and the vacancy leaves 2.0 holes in the valence band or near it. Electrons or holes crowd the band of so small a cell, and an estimate of that, 0.75 eV, has been taken off the energy. Even so, the vacancy's energy can lie 0.5 eV from a lone one's.", "A learned potential (PET-OMat) gave DFT its first guess, and found no other low minimum by pushing the atoms around this vacancy. From the undistorted crystal, DFT reached the same energy. Four further starting structures for DFT had a new bond between two of the vacancy's anions. Those gave no clearly lower form."]}, "run_times": {"this_property": ["The learned potential PET-OMat, relaxations of a supercell with a vacancy (63 atoms, 1 defect position): 34 s on 16 vCPUs (AMD EPYC).", "r²SCAN relaxation in a fixed cell, 7 runs (2×2×2 k-mesh): from 25 s (63 atoms, 4 steps) to 3.0 min (63 atoms, 12 steps) on 16 vCPUs (Intel Xeon), summing to 12 min.", "r²SCAN single point, 14 runs (63 atoms): from 19 s (2×2×2 k-mesh) to 1.8 min (2×2×2 k-mesh, spin-polarised) on 16 vCPUs (Intel Xeon), summing to 15 min.", "Together these used 7.2 vCPU-hours.", "Its runs, timed or not, include those on the perfect crystal, but not any shared ones behind its element's energy."]}}